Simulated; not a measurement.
{"title": "A matched pair for the selective deposition of HfO₂: Hf(MeCp)₂Me(OMe), with Si(nPr)(OMe)₃ as the inhibitor, on W(110) and on Si₃N₄", "precursor": "Hf(MeCp)₂Me(OMe) [methoxo(methyl)bis(methylcyclopentadienyl)hafnium]", "inhibitor": "Si(nPr)(OMe)₃ [trimethoxy(propyl)silane]", "co-reactant": "H₂O [water]", "series": ["Selective deposition: each precursor, after Si(nPr)(OMe)₃ [trimethoxy(propyl)silane], on two surfaces. The first is bare W(110), and the second is amorphous Si₃N₄ with 4.3 NH₂ and 4.3 NH per nm²", "Selective deposition: Hf(MeCp)₂Me(OMe) [methoxo(methyl)bis(methylcyclopentadienyl)hafnium], after each inhibitor, on two surfaces. The first is bare W(110), and the second is amorphous Si₃N₄ with 4.3 NH₂ and 4.3 NH per nm²"], "method": "Plane-wave PAW DFT, on periodic slabs. Learned potentials quenched any glass and proposed the poses and paths, and r²SCAN+rVV10 refined the lowest, so it gives the structures, bond lengths and charges. The other functionals' energies are single points on those structures, with hybrids only where the slab has a gap. A lower pose or path may exist, and only a few sorts of first reaction were searched. On a layer those were up to three sorts at what is left of the surface, and one attack on the inhibitor.", "known_errors": "Such calculations failed our test of whether they predict a measured selectivity. A kinetic rule, which we fixed beforehand, turned their energies into a call of growth on one surface, on the other, or with no selectivity. It was right for 22 of 50 published cases (44%), where always saying “no selectivity” is right for 25. Of the 25 selective cases it got 6 and had 3 backwards, and it called 9 of the other 25 selective. Where all the functionals agreed it was right for 19 of 38. On 24 further cases it got 11, as does that same guess. This tests the slabs, the energies and that rule together, and says nothing of any one energy's accuracy. The simpler comparisons of rates that are given here weren't tested themselves, and neither they nor the methods' agreement should be read as a forecast of whether or where a film grows. Each surface is one small, ideal patch, which is taken to stay as it is. A rate is that of the most reactive site that was found, however scarce, so a face with few such sites can seem as reactive as one with many. Steps, grain boundaries, dirt, later reactions, the precursor's decomposition in the gas and the growth of nuclei are left out, so a ratio of first steps' rates isn't a film's selectivity. This method's transition states missed our check against measurements: r²SCAN+rVV10 put 18 of 19, mostly of small molecules on silicon and metals, lower against the gas than experiments do, and was off by 0.38 eV on average (76% of their mean size, or 3.7 decades in a rate at 250 °C), and rev-vdW-DF2 by 0.30 eV (59%). A second check judged r²SCAN+rVV10's mean errors by pass marks that we fixed beforehand. Its measurements are mostly of small molecules, and its desorptions mostly of weakly bound ones, near 200 K. The 55 free-energy barriers to desorption from metals were 22% off, mostly too high, which passes, but is no better than guessing one value for all (rev-vdW-DF2 was 30% off, mostly too low, and misses). Without Au and Ag r²SCAN+rVV10's error is 32%, which would miss. The 31 on bare oxides and graphite were 18% off, which passes (rev-vdW-DF2 was 29% off, and misses). The 20 prefactors of desorption were 1.5 decades off, mostly too high, which only just passes, but is no better than guessing one value for all. The 16 free-energy barriers to a first reaction on metals were 26% off, mostly too low, which misses (rev-vdW-DF2 was 26% off, mostly too low, and misses). The 14 free-energy barriers to a layer's decomposition on metals were 51% off, mostly too high, which misses, and is no better than guessing one value for all (rev-vdW-DF2 was 50% off, and misses). The worst was four times too high, in a perfect layer that left its fragments no free site, and 3 more layers gave no value. The 10 chances that a precursor reacts at a collision were 4.2 decades off, too high in 8, which misses, and is no better than guessing one value for all (rev-vdW-DF2 was 4.0 decades off, too high in 8, and misses). About half of those references are our estimates from the dose that saturates a face, whereas the calculation is for its best site. The 12 chances that H₂ or CH₄ reacts at a collision with a metal were 1.6 decades off, too high in 12, which passes (rev-vdW-DF2 was 1.0 decades off, too high in 10, and passes). The 43 full layers' densities were 27% off, which misses. On metals the outcome was right for 42 of 43 molecules that react on heating, and 18 of 27 that leave whole, which misses. Another 5 of its slowest cases hadn't ended. No rate was checked for a precursor of Mo, Ru or Hf, on a native oxide, or for any precursor on a layer. The Si₃N₄ slab isn't in its lowest form. The values here count from the slab as it was prepared, unless they say otherwise.", "definitions": "Energies are electronic ones, in eV, with no zero-point term. A binding energy, a top and a reaction energy count from the surface and the molecule apart, and are negative where they lie lower. A reaction's top is its highest saddle, or what stands in for one, and its products may lie higher still. Its barrier is that top above the whole molecule's bound state, as it's given. No barrier was searched between that state and the gas or a path's start, so the desorption barrier is taken as the binding's size. A reaction's values are those of the site where its path was followed, and its product may lie lower at another. A table of the fastest reaction's rates takes each method's own fastest at each temperature. But on a layer each reaction's way in from the gas was followed too, and gives the top where it's the harder step. A layer's loss counts from the intact layer, with any co-reactant apart. It's that of one of the better-held molecules, so a weaker one may go sooner, and the last ones later. A method that has no value for it is given r²SCAN+rVV10's in the fates. Those and the uptakes are a freshly dosed layer's, before any co-reactant. A star marks what is bound to the surface, and ·H a molecule or ligand that has taken up a hydrogen.", "rates": {"about": "Rates are by transition-state theory, from each named method's energies on r²SCAN+rVV10's structures, with a value for each temperature. The spread is the range of the methods' logarithms. rev-vdW-DF2 and optB88-vdW are close kin, so their agreement shows little. Gases are ideal, with their translation, rigid rotation, symmetry number and spin. Calculated vibrations are r²SCAN+rVV10's harmonic ones, of the whole molecule and of the surface's light atoms that it engages. A small imaginary one counts as real, and any under 50 cm⁻¹ is raised to that. Estimated vibrations come from a rule of ours, which turns a gas's rigid motions into soft vibrations and is fitted to calculated ones, so their prefactors are only typical ones. On 919 calculated states, most of them outside that fit, it misses the free energy's thermal part by 12% on average (about 13-fold in a rate at 280 °C), and by far more with bulky ligands, so it's shifted to match a like calculated state where there is one. For a bulky precursor that is bonded or reacting on an insulator's layer, that shift instead comes from fits of ours to how tightly its structure is held, made on about 4,000 calculated states. With each face left out in turn, they miss those states' thermal part by 5% on average (about threefold in a rate at 250 °C). They're less sure in the most crowded states, and at a top that is no saddle. On a conductor's layer the same fits are used, and are less sure, since they were made on insulators. They're corrected there by half of their mean miss on the clean face, for that precursor or else for others. Every site is taken to cover 0.2 nm², to match the calculated one, to ignore its neighbours and to trap each molecule that strikes it while it's empty. Desorption follows from that by detailed balance. “At once” marks a constant over kT/h, about 10¹³ s⁻¹, where this theory fails and no spread is given. A reaction's rate is how fast an unreacted site is converted for good, if that were its only reaction. A product can fall back until its by-product leaves, or until a further step uses it up, which is assumed to take a second. Only the time that a site spends unreacted is counted, so a rate can exceed that step's. A layer's group that leaves as a molecule counts as lost only once it's in the gas. An H atom that splits off an arriving molecule on a metal is assumed not to return. The rate includes the wait for a molecule, so it can't exceed the collisions, and methods that all reach that limit may still differ on the barrier. Tunnelling, other conformers and a weakly bound molecule's free gliding are left out, so the spread isn't the whole error. These are single steps on an ideal face, and not rates of growth.", "celsius": [150, 250, 350], "pressures_Pa": {"precursor": 10, "inhibitor": 100, "co-reactant": 100}}, "surfaces": {"W(110)": {"is": "bare W(110)", "work_function_eV": {"r²SCAN+rVV10": 4.99}}, "Si₃N₄": {"is": "amorphous Si₃N₄ with 4.3 NH₂ and 4.3 NH per nm²", "note": "This is one patch of 1.2 nm² of one glass, whose sites differ from each other and from other patches'. Its top has tetrahedra that share an edge, which may be unusually reactive.", "slab's_band_edges_from_the_vacuum_eV": {"r²SCAN+rVV10": {"highest_filled": -4.53, "lowest_empty": -0.76}, "HSE06-D3(BJ)": {"highest_filled": -5.15, "lowest_empty": -0.75}}}}, "precursor_on_the_clean_surfaces": {"Si₃N₄": {"cell": "1.16 nm², 105 atoms before the gas, 1×1 k-points and 540 eV", "whole_molecule": {"held_by": "1 hydrogen bond between its O and the face's H", "shortest_distances_Å": {"its O to the face's H": 2.02}, "bader_charge_of_the_bound_molecule_e": 0.0, "binding_energy_eV": {"r²SCAN+rVV10": -1.04, "rev-vdW-DF2": -0.92, "optB88-vdW": -1.24, "HSE06-D3(BJ)": -1.2, "ωB97M-V": -1.17, "spread": "0.32 eV (31%)"}, "vibrations": "calculated", "desorption": {"log10_prefactor_per_second_at_250_C": 19.7, "log10_rate_constant_per_second": {"r²SCAN+rVV10": [8.5, 10.7, 12.1], "rev-vdW-DF2": [10.1, 11.9, "at once"], "optB88-vdW": [6.3, 8.8, 10.6], "HSE06-D3(BJ)": [6.7, 9.2, 10.9], "ωB97M-V": [7.0, 9.5, 11.1], "spread": [3.8, 3.1, null]}}}, "fastest_reaction_by_r²SCAN+rVV10_at_250_C": {"equation": "N–H* + Hf(MeCp)₂Me(OMe) → N–Hf(MeCp)₂Me* + MeOH", "sort": "exchange of its OMe with the face's N–H", "lengths_at_its_top_Å": {"N–H, parting": 1.39, "H–O, forming": 1.12, "Hf–N, forming": 2.31}, "reaction_energy_with_the_by_product_in_the_gas_eV": {"r²SCAN+rVV10": -0.12, "rev-vdW-DF2": -0.03, "optB88-vdW": -0.28, "HSE06-D3(BJ)": -0.44, "ωB97M-V": -0.35, "spread": "0.41 eV (342%)"}, "desorption_barrier_of_the_by_product_eV": {"r²SCAN+rVV10": 0.32, "rev-vdW-DF2": 0.24, "optB88-vdW": 0.33, "HSE06-D3(BJ)": 0.27, "ωB97M-V": 0.28, "spread": "0.09 eV (28%)"}, "vibrations": "calculated", "log10_prefactor_per_second_at_250_C": 10.8}, "other_reactions": [{"equation": "N–H* + Hf(MeCp)₂Me(OMe) → N–Hf(MeCp)₂(OMe)* + CH₄", "r²SCAN+rVV10": {"reaction_energy_with_the_by_product_in_the_gas_eV": -1.95}}]}}, "inhibitor_on_the_clean_surfaces": {"W(110)": {"cell": "1.13 nm², 64 atoms before the gas, 3×3 k-points and 540 eV", "doubts": ["Some of these results are doubtful; see the notes after them."], "whole_molecule": {"held_by": "2 bonds between its Si and the face's W and 4 bonds between its O and the face's W", "shortest_distances_Å": {"its Si to the face's W": 2.61, "its O to the face's W": 2.15}, "its_most_stretched_bond": "Si–O, by 26%", "bader_charge_of_the_bound_molecule_e": -0.95, "binding_energy_eV": {"r²SCAN+rVV10": -2.41, "rev-vdW-DF2": -2.03, "optB88-vdW": -2.0, "spread": "0.41 eV (17%)"}, "vibrations": "calculated", "desorption": {"log10_prefactor_per_second_at_250_C": 21.8, "log10_rate_constant_per_second": {"r²SCAN+rVV10": [-6.4, -1.0, 2.6], "rev-vdW-DF2": [-1.8, 2.7, 5.8], "optB88-vdW": [-1.5, 3.0, 6.0], "spread": [4.9, 4.0, 3.4]}}}, "fastest_reaction_by_r²SCAN+rVV10_at_250_C": {"equation": "Si(nPr)(OMe)₃ → C₆H₁₅O₃Si* + H*, by C–H scission", "doubts": ["Some of these results are doubtful; see the notes after them."], "sort": "scission of one of its C–H bonds", "lengths_at_its_top_Å": {"C–H, parting": 1.46}, "bader_charge_of_the_gas's_atoms_at_its_end_e": -1.93, "barrier_eV": {"r²SCAN+rVV10": 0.49, "rev-vdW-DF2": 0.49, "optB88-vdW": 0.56, "spread": "0.07 eV (14%)"}, "top_eV": {"r²SCAN+rVV10": -1.93, "rev-vdW-DF2": -1.54, "optB88-vdW": -1.44, "spread": "0.49 eV (25%)"}, "reaction_energy_eV": {"r²SCAN+rVV10": -3.48, "rev-vdW-DF2": -2.91, "optB88-vdW": -2.77, "spread": "0.71 eV (20%)"}, "vibrations": "calculated and estimated", "log10_prefactor_per_second_at_250_C": 13.6, "notes_on_the_results": {"doubts": ["In its product's settled form a further bond (Si–O) is 53% longer than in the gas, and so has all but parted.", "Its reaction energy is that of a lower form of the product, to which no way was calculated."]}}, "log10_rate_of_the_fastest_reaction_per_site_per_second": {"r²SCAN+rVV10": [5.3, 5.3, 5.2], "rev-vdW-DF2": [5.3, 5.3, 5.2], "optB88-vdW": [5.3, 5.3, 5.2], "spread": [0.0, 0.0, 0.0]}, "other_reactions": [{"equation": "Si(nPr)(OMe)₃ → Si(nPr)(OMe)₂* + OMe*", "doubts": ["Some of these results are doubtful; see the notes after them."], "r²SCAN+rVV10": {"top_eV": -2.28, "reaction_energy_eV": -3.14}, "notes_on_the_results": {"doubts": ["Its reaction energy is that of a lower form of the product, to which no way was calculated."]}}], "notes_on_the_results": {"doubts": ["The bound molecule has a bond far longer than in the gas (Si–O, by 26%), so it's only loosely called whole."]}}, "Si₃N₄": {"cell": "1.16 nm², 105 atoms before the gas, 1×1 k-points and 540 eV", "whole_molecule": {"held_by": "3 hydrogen bonds between its O and the face's H", "shortest_distances_Å": {"its O to the face's H": 2.13}, "bader_charge_of_the_bound_molecule_e": -0.01, "binding_energy_eV": {"r²SCAN+rVV10": -0.92, "rev-vdW-DF2": -0.81, "optB88-vdW": -1.1, "HSE06-D3(BJ)": -0.98, "ωB97M-V": -1.02, "spread": "0.29 eV (32%)"}, "vibrations": "calculated", "desorption": {"log10_prefactor_per_second_at_250_C": 19.6, "log10_rate_constant_per_second": {"r²SCAN+rVV10": [10.0, 11.8, 13.1], "rev-vdW-DF2": [11.3, 12.9, "at once"], "optB88-vdW": [7.8, 10.1, 11.6], "HSE06-D3(BJ)": [9.3, 11.3, 12.6], "ωB97M-V": [8.8, 10.9, 12.3], "spread": [3.5, 2.8, null]}}}, "fastest_reaction_by_r²SCAN+rVV10_at_250_C": {"equation": "N–H* + Si(nPr)(OMe)₃ → N–Si(nPr)(OMe)₂* + MeOH", "sort": "exchange of its OMe with the face's N–H", "lengths_at_its_top_Å": {"N–H, parting": 1.06, "Si–O, parting": 2.54, "H–O, forming": 1.56, "Si–N, forming": 1.83}, "barrier_eV": {"r²SCAN+rVV10": 1.37, "rev-vdW-DF2": 1.28, "optB88-vdW": 1.34, "HSE06-D3(BJ)": 1.37, "ωB97M-V": 1.48, "spread": "0.20 eV (15%)"}, "top_eV": {"r²SCAN+rVV10": 0.45, "rev-vdW-DF2": 0.47, "optB88-vdW": 0.24, "HSE06-D3(BJ)": 0.4, "ωB97M-V": 0.47, "spread": "0.23 eV (51%)"}, "reaction_energy_with_the_by_product_in_the_gas_eV": {"r²SCAN+rVV10": -0.14, "rev-vdW-DF2": -0.08, "optB88-vdW": -0.25, "HSE06-D3(BJ)": -0.33, "ωB97M-V": -0.2, "spread": "0.25 eV (179%)"}, "desorption_barrier_of_the_by_product_eV": {"r²SCAN+rVV10": 0.53, "rev-vdW-DF2": 0.48, "optB88-vdW": 0.59, "HSE06-D3(BJ)": 0.5, "ωB97M-V": 0.55, "spread": "0.11 eV (21%)"}, "vibrations": "calculated", "log10_prefactor_per_second_at_250_C": 10.9}, "log10_rate_of_the_fastest_reaction_per_site_per_second": {"r²SCAN+rVV10": [-9.3, -8.2, -7.5], "rev-vdW-DF2": [-9.6, -8.5, -7.7], "optB88-vdW": [-6.8, -6.2, -5.8], "HSE06-D3(BJ)": [-8.7, -7.7, -7.0], "ωB97M-V": [-9.5, -8.4, -7.6], "spread": [2.8, 2.3, 1.9]}}}, "inhibitor_layers": {"W(110)": {"form": "a layer of SiC₅H₁₃O₂ and CH₂O from Si(nPr)(OMe)₃, held by Si–W and O–W bonds (Si(nPr)(OMe)₃ → SiC₅H₁₃O₂* + CH₂O* + ½ H₂)", "doubts": ["Some of these results are doubtful; see the notes after them."], "molecules_in_the_cell": 3, "molecules_per_nm2": 2.0, "height_Å": 6.3, "bonds_to_the_face_of_its_largest_fragment": {"Si–W": {"for_each_molecule": 1.0, "mean_Å": 2.51}, "O–W": {"for_each_molecule": 2.0, "mean_Å": 2.21}}, "share_of_the_face_hidden_from_above": 0.98, "widest_opening_from_above_Å": 0.8, "widest_opening_with_one_missing_Å": 5.0, "energy_of_adding_the_first_eV": {"r²SCAN+rVV10": -2.94, "rev-vdW-DF2": -2.58, "optB88-vdW": -2.53, "spread": "0.41 eV (14%)"}, "loss_by_heat": {"equation": "C₅H₁₃O₂Si* → C₃H₇* + C₂H₆O₂Si*", "doubts": ["Some of these results are doubtful; see the notes after them."], "top_eV": {"r²SCAN+rVV10": 1.56, "rev-vdW-DF2": 1.5, "optB88-vdW": 1.53, "spread": "0.06 eV (4%)"}, "reaction_energy_eV": {"r²SCAN+rVV10": 1.3, "rev-vdW-DF2": 1.28, "optB88-vdW": 1.33, "spread": "0.05 eV (4%)"}, "vibrations": "estimated", "notes_on_the_results": {"doubts": ["By r²SCAN+rVV10 at 250 °C its product mostly falls back, so its rate of crossing is an upper limit on its decomposing by this path.", "A stretch of its way has no located saddle, and a higher one may lie there.", "Its top has no imaginary vibration among the atoms that were moved, so it's very flat, or needs more of the face to move.", "In C₅H₁₃O₂Si* → C₃H₇* + C₂H₆O₂Si* nothing was followed to the gas. Its products lie where the path ended, which may be far above their lowest places. So the molecule may decompose nearly as fast as it crosses that top.", "Its molecules also rest on the face by a fully bonded N, O or S. Scissions at that atom weren't searched, so the layer may go far sooner than this."]}}, "notes_on_the_results": {"doubts": ["The program warned of the cell with 4 molecules (density in vacuum)."]}}, "Si₃N₄": {"no_layer": "No layer was built, since by r²SCAN+rVV10 the whole molecule leaves within a second even at 100 °C, and no reaction that was found would leave a lasting product within an hour at 1 kPa and up to 400 °C."}}, "precursor_on_a_full_layer": {"W(110)": {"note": "These take the layer as given, though r²SCAN+rVV10 doesn't show it to stay at 350 °C.", "whole_molecule": {"held_by": "no bond or hydrogen bond, going by distances", "shortest_distances_Å": {"its C to an inhibitor's H": 2.64}, "height_of_its_Hf_above_the_undisturbed_layer's_highest_heavy_atom_Å": 0.9, "bader_charge_of_the_bound_molecule_e": 0.02, "binding_energy_eV": {"r²SCAN+rVV10": -1.12, "rev-vdW-DF2": -1.01, "optB88-vdW": -1.39, "spread": "0.38 eV (34%)"}, "vibrations": "estimated", "desorption": {"log10_prefactor_per_second_at_250_C": 18.8, "log10_rate_constant_per_second": {"r²SCAN+rVV10": [6.8, 9.1, 10.6], "rev-vdW-DF2": [8.0, 10.1, 11.5], "optB88-vdW": [3.6, 6.5, 8.5], "spread": [4.4, 3.6, 3.0]}}}, "fastest_reaction_by_r²SCAN+rVV10_at_250_C": {"equation": "Hf(MeCp)₂Me(OMe) → C₁₄H₁₉HfO* + H*, by C–H scission", "doubts": ["Some of these results are doubtful; see the notes after them."], "sort": "scission of one of its C–H bonds", "lengths_at_its_top_Å": {"C–H, parting": 1.75}, "barrier_eV": {"r²SCAN+rVV10": 2.0, "rev-vdW-DF2": 2.08, "optB88-vdW": 2.13, "spread": "0.13 eV (6%)"}, "top_eV": {"r²SCAN+rVV10": 0.89, "rev-vdW-DF2": 1.06, "optB88-vdW": 0.74, "spread": "0.32 eV (36%)"}, "reaction_energy_eV": {"r²SCAN+rVV10": -0.08, "rev-vdW-DF2": 0.21, "optB88-vdW": -0.17, "spread": "0.38 eV"}, "vibrations": "estimated", "log10_prefactor_per_second_at_250_C": 9.8, "notes_on_the_results": {"doubts": ["By r²SCAN+rVV10 at 250 °C its H could return within a second, so its rate holds only if that H is carried off.", "Its product has a HfC₁₄H₁₉O with no bond to the face or the layer. Whether that would stay wasn't calculated.", "The search met a form of the layer that lies 0.18 eV below the one that it was given, and its energies count from that."]}}, "log10_rate_of_the_fastest_reaction_per_site_per_second": {"r²SCAN+rVV10": [-14.4, -12.7, -11.4], "rev-vdW-DF2": [-16.5, -14.4, -12.9], "optB88-vdW": [-13.3, -11.2, -10.2], "spread": [3.2, 3.2, 2.7]}, "other_reactions": [{"equation": "Hf(MeCp)₂Me(OMe) → Hf(MeCp)₂(OMe)* + Me*", "doubts": ["Some of these results are doubtful; see the notes after them."], "r²SCAN+rVV10": {"top_eV": 0.99, "reaction_energy_eV": -0.4}, "notes_on_the_results": {"doubts": ["Its saddle wasn't followed down to the reactants and the products.", "Its product has a HfC₁₃H₁₇O with no bond to the face or the layer. Whether that would stay wasn't calculated.", "The search moved inhibitors by up to 2.4 Å across the face, and the energies include that. No barrier to those moves was calculated, so the layer may block more than this shows."]}}]}}, "precursor_on_a_layer_with_one_molecule_missing": {"W(110)": {"note": "These take the layer as given, though r²SCAN+rVV10 doesn't show it to stay at 350 °C.", "not_searched": ["No further reaction was searched, since in the learned potential the precursor reacts freely with the face itself."], "whole_molecule": {"held_by": "bonding of its C to the face's W", "shortest_distances_Å": {"its C to the face's W": 2.16}, "height_of_its_Hf_above_the_undisturbed_layer's_highest_heavy_atom_Å": -0.6, "bader_charge_of_the_bound_molecule_e": -1.1, "binding_energy_eV": {"r²SCAN+rVV10": -1.93, "rev-vdW-DF2": -1.55, "optB88-vdW": -1.63, "spread": "0.38 eV (20%)"}, "vibrations": "estimated", "desorption": {"log10_prefactor_per_second_at_250_C": 21.3, "log10_rate_constant_per_second": {"r²SCAN+rVV10": [-1.5, 2.9, 5.8], "rev-vdW-DF2": [3.1, 6.6, 8.9], "optB88-vdW": [2.1, 5.8, 8.3], "spread": [4.6, 3.7, 3.1]}}}, "fastest_reaction_by_r²SCAN+rVV10_at_250_C": {"doubts": ["Some of these results are doubtful; see the notes after them."], "sort": "scission of its Hf–Me bond", "lengths_at_its_top_Å": {"Hf–C, parting": 2.77}, "barrier_eV": {"r²SCAN+rVV10": 0.46, "rev-vdW-DF2": 0.57, "optB88-vdW": 0.56, "spread": "0.11 eV (24%)"}, "top_eV": {"r²SCAN+rVV10": -1.48, "rev-vdW-DF2": -0.98, "optB88-vdW": -1.06, "spread": "0.50 eV (34%)"}, "reaction_energy_eV": {"r²SCAN+rVV10": -1.65, "rev-vdW-DF2": -1.16, "optB88-vdW": -1.27, "spread": "0.49 eV (30%)"}, "vibrations": "estimated", "log10_prefactor_per_second_at_250_C": 11.3, "notes_on_the_results": {"doubts": ["A constrained structure stands in for its transition state, so its rate is rough. By r²SCAN+rVV10 at 250 °C its product mostly falls back, so its rate rests on the assumed further step, and would be higher if that is quicker, as when its parts move apart on the metal or one of them desorbs.", "Its top is a structure with its reacting bonds held near the proposed lengths, since DFT's own scan from there met no smooth crest (a tenth of such scans rose by over 0.2 eV and then fell).", "The search met a form of the layer that lies 0.20 eV below the one that it was given, and its energies count from that.", "Other bonds changed too, or an inhibitor was pushed up, and the energies include that."]}}, "log10_rate_of_the_fastest_reaction_per_site_per_second": {"r²SCAN+rVV10": [-3.1, -2.7, -4.2], "rev-vdW-DF2": [-4.5, -6.3, -8.2], "optB88-vdW": [-4.0, -5.2, -7.3], "spread": [1.4, 3.6, 4.0]}, "notes_on_the_results": {"doubts": ["The search met a form of the layer that lies 0.20 eV below the one that it was given, and its energies count from that."]}}}, "comparison": {"about": "These are calculated steps on ideal slabs, and no forecast of whether or where a film grows, even where the methods agree. A rule that we built on such steps called 22 of 50 published cases of selective deposition rightly (44%), where always saying “no selectivity” gets 25. What follows comes from the same states as the rates above. The precursor's uptake is how often an empty site gains it for at least a second. Where the bound molecule stays that long, every collision is assumed to count, less any that a calculated saddle before that state turns back. Otherwise it's the collisions times the chance of its likeliest reaction that leaves its central atom there. It has a range where a product can fall back or carry that atom off, or where the whole molecule, if it ignored its neighbours, would fill most sites but leaves within a second, as the further step that uses that state up takes a second or no time. Where r²SCAN+rVV10 has a by-product leave within that second, its calculated exit is the further step, and gives no range. By our own criterion the inhibitor stays where a lone molecule takes the layer's form within 100 s at 100 Pa, and then can't return to the gas within a second. A form that loses an H to a metal, or an acidic one to a bare metallic nitride's N or a metal's adsorbed O (whose hop to the metal is assumed), stays instead unless it's over 0.2 eV uphill in free energy, with that H adsorbed or gone as H₂ at 0.1 Pa, and always where we lack the H's energy. The layer is then taken to be complete, unless heat removes one of its molecules, or takes one over the top of a scission on a metal (other than a β hydrogen's), within a second, which may only thin it, and the precursor then has no rate. Nor has it where a form that wouldn't last crosses such a top, or loses one of two fragments other than H, sooner than it returns to the gas. Otherwise, where no form stays the surface is taken to be clean, though a few molecules may still break there, and where only another form does, whose layer wasn't calculated, the precursor has no rate. A layer is full by our own cut-off on what a further molecule gains, and a missing molecule's site is as it was before the inhibitor came. Further bonds, cross-links and reactions of a molecule's leftover ligands are left out, and only a few sorts of loss were searched. A form that has given off a by-product is assumed not to return, though on a hydroxylated oxide it might, by taking a neighbouring OH's proton.", "the_inhibitor's_fate": {"W(110)": {"note": "These leave out a possible way of decomposing, which wasn't searched.", "r²SCAN+rVV10": ["stays unless it decomposes", "stays unless it decomposes", "may decompose"], "rev-vdW-DF2": ["stays unless it decomposes", "stays unless it decomposes", "may decompose"], "optB88-vdW": ["stays unless it decomposes", "stays unless it decomposes", "may decompose"]}, "Si₃N₄": {"r²SCAN+rVV10": ["reacts too slowly to stay", "reacts too slowly to stay", "reacts too slowly to stay"], "rev-vdW-DF2": ["reacts too slowly to stay", "reacts too slowly to stay", "reacts too slowly to stay"], "optB88-vdW": ["reacts too slowly to stay", "reacts too slowly to stay", "reacts too slowly to stay"], "HSE06-D3(BJ)": ["reacts too slowly to stay", "reacts too slowly to stay", "reacts too slowly to stay"], "ωB97M-V": ["reacts too slowly to stay", "reacts too slowly to stay", "reacts too slowly to stay"]}}, "log10_of_the_precursor's_uptake_on_W(110)_over_that_on_Si₃N₄": {"without the inhibitor": {"r²SCAN+rVV10": [8.5, 8.6, 8.6], "rev-vdW-DF2": [10.3, 10.1, 9.9], "optB88-vdW": [6.7, 7.1, 7.4], "spread": [3.6, 3.0, 2.5]}}, "at_250_C": {"the inhibitor": "By r²SCAN+rVV10, on W(110) the inhibitor stays unless it decomposes, and on Si₃N₄ it reacts too slowly to stay. On W(110) heat breaks up a better-held molecule of the layer in very roughly 10^2 s (C₅H₁₃O₂Si* → C₃H₇* + C₂H₆O₂Si*, +1.3 eV), though its fragments lie so high, where its path ended, that they would nearly always rejoin. What that leaves can differ from the calculated gap. On W(110) the layer may decompose far sooner than calculated, by a scission that wasn't searched. On W(110) each of its molecules keeps a reactive group on its Si, whose further reactions are left out. On W(110) no rate is given for the layer's loss by H₂O.", "without the inhibitor": "By r²SCAN+rVV10, on W(110) the precursor binds by 3.1 eV and stays, and is assumed to be taken up at every collision, which is an upper limit, as any barrier on its way in is left out. On W(110) its bound state already has a bond far longer than in the gas, and so is partly reacted. On Si₃N₄ the precursor is taken up by reacting (N–H* + Hf(MeCp)₂Me(OMe) → N–Hf(MeCp)₂Me* + MeOH), at about 10^-5 s⁻¹. Its calculated uptake is at least tenfold faster on W(110) by all 3 methods."}}, "run_times": {"about": "Measured hours of all the calculations that this pair draws on, most of which other records share. A card is a GPU.", "programs": ["dft", "dft", "PET-MAD-S 1.6.0", "simple-dftd3 1.7"], "r²SCAN+rVV10": {"core_hours": 2307.16, "card_hours": 0.62}, "rev-vdW-DF2": {"core_hours": 204.05}, "optB88-vdW": {"core_hours": 202.92}, "HSE06-D3(BJ)": {"core_hours": 0.1, "card_hours": 0.06}, "ωB97M-V": {"core_hours": 0.25, "card_hours": 0.13}, "searches, and other runs": {"core_hours": 625.98, "card_hours": 0.21}}}